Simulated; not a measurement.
{"formula": "Ta2Rh3", "space_group": "Fdd2", "property": "orbital make-up of the electronic states", "method": {"name": "r²SCAN, with Löwdin's projections of the states", "program": "our DFT code", "known_error": "In our tests on 61 crystals, our DFT code and VASP agreed within 0.05 eV on a centre and 1 point on a share nine times in ten, but another choice of orbitals often changes a share by 10 to 60% of itself, and typically moves a centre by 0.1 eV, or by 0.3 for an early metal's d and 0.7 for a metal's p."}, "notes": ["Our DFT code projects the states on free atoms' orbitals, made orthogonal by Löwdin's method, and our own script averages over energy, so counts and shares are approximate.", "A shell's centre is the mean energy of the middle 80% of its filled states, over all its element's atoms, and its marks are the means around their 10% and 90% points. Its count includes its share of the bonds, so a formally empty shell has one too.", "Energies are from the Fermi level, and states are counted down to −12 eV, or −17 for Ta 5d. A shell may have gaps between its marks, so its centre is a mean and needn't be a level. Weight in a distant band can pull a mark far out, and the centre too.", "Densities of states are of both spins, and are converged to about 5%, except beside narrow peaks and in dips. Those at the Fermi level are averaged over about 0.1 eV, so beside a steep edge they take in its tail.", "The rest of the states lies in shells that aren't named, such as most elements' outer s, or in no orbital, as between the atoms. Most metals' empty p shells aren't projected on, so their neighbours' counts and shares take in part of that weight.", "These states are calculated without spin–orbit coupling, which would split Ta 5d."], "structure": {"cell": {"a": 9.436, "b": 13.169, "c": 4.959}, "sites": [["Ta", "16b", 0.0409, 0.1955, 0], ["Rh", "8a", 0, 0, 0.0642], ["Rh", "16b", 0.0559, 0.1017, 0.5394]], "relaxed_in": "r²SCAN", "starting_structure": "a calculated one from the Alexandria database"}, "values": {"filled_shells": {"Ta 5d": {"electrons_per_atom": 3.8, "centre_eV": -3.18, "lower_mark_eV": -5.5, "upper_mark_eV": -0.6}, "Rh 4d": {"electrons_per_atom": 8.2, "centre_eV": -3.34, "lower_mark_eV": -5.3, "upper_mark_eV": -1.3}}, "states_at_the_fermi_level_per_eV_per_atom": 0.67, "mean_states_per_eV_per_atom_in_ranges_from_the_fermi_level": {"−1.5 to 0 eV": 0.71, "−0.3 to 0 eV": 0.58, "0 to 0.3 eV": 0.62, "0 to 1.5 eV": 0.84}, "shares_at_the_fermi_level_percent": {"Ta 5d": 47, "Rh 4d": 39, "the rest": 14}, "states_at_the_fermi_level_per_eV_per_atom_of_its_element": {"Ta 5d": 0.79, "Rh 4d": 0.43}}, "ground_state": {"method": "r²SCAN", "program": "our DFT code", "energy_above_hull_meV_per_atom": 73, "magnetic_order": "none"}, "notes_on_the_results": {"notes": ["Within 1.5 eV of the Fermi level the density of states, per eV and atom and averaged over about 0.1 eV, is highest (1.08) at the upper end of that range. Within 1.5 eV of the Fermi level it is lowest (0.35) at −0.35 eV."]}, "run_times": {"this_property": ["Our DFT code, r²SCAN single point with density of states (10 atoms, 9×9×9 k-mesh, 16×16×16 k-mesh for the density of states): 3.7 min on 16 vCPUs (Intel Xeon)."]}}